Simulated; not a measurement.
{"formula": "AgI", "space_group": "F-43m", "property": "relaxed structure and ground state", "method": {"name": "B3LYP", "program": "dft", "in_general": "The crystal is relaxed with density functional theory in a plane-wave PAW code, using B3LYP, a hybrid functional that was fitted to molecules, with a fifth of exact exchange, with spin. DFT starts from a learned potential's guess (PET-MAD or PET-OMat) where that lies near the starting structure, and from the starting structure too where the guess goes far. A few collinear magnetic orders are tried wherever a moment survives, and the relaxation keeps the starting symmetry unless such an order lowers it. All this is at 0 K, for perfectly ordered crystals, without zero-point energy, spin–orbit coupling, a Hubbard U or long-range dispersion forces. Here r²SCAN relaxes each crystal first and searches its magnetic orders. B3LYP then relaxes it again on a coarser k-mesh, and its energy is corrected to the usual mesh by the change that r²SCAN shows between the two. In HSE06, where we tested it, that leaves an error of about 2 meV per atom in an insulator, and up to 20 in a metal. Where both functionals give a crystal no moments and a gap of over 0.15 eV, and r²SCAN shows that the coarser mesh displaces its structure, that is corrected in the same way.", "caveats": ["Spin–orbit coupling, which is left out, may narrow this gap. In our tests on 207 iodides, pooled over methods from PBE and r²SCAN to hybrids and G₀W₀, it took 0.2 eV off the gap in the median, and up to 0.5."]}, "values": {"volume_Å3_per_atom": 38.78, "density_g_per_cm3": 5.03, "formation_energy_eV_per_atom": -0.472, "band_gap_eV": 2.75, "least_direct_gap_eV": 2.75, "magnetic_order": "none"}, "structure": {"cell": {"a": 6.769}, "sites": [["Ag", "4a", 0, 0, 0], ["I", "4c", 0.25, 0.25, 0.25]], "relaxed_in": "B3LYP", "starting_structure": "a measured one from the Crystallography Open Database", "before_relaxation": {"space_group": "F-43m", "cell": {"a": 6.499}, "sites": [["Ag", "4a", 0, 0, 0], ["I", "4c", 0.25, 0.25, 0.25]]}}, "measured": ["Measured at an unlisted temperature: a = 6.499 Å (Hull and Keen, Physical Review B, 1999; COD 9011693). The relaxed volume is 13.0% larger."], "notes_on_the_results": {"notes": ["Relaxed AgI: space group F-43m, 2 atoms in the primitive cell, 38.78 Å³ per atom, 5.03 g/cm³", "Neighbours: Ag has 4 I at 2.93 Å [AgI₄ tetrahedron]. I has 4 Ag at 2.93 Å.", "Formation energy: −0.472 eV per atom, from fcc Ag (space group Fm-3m) and solid I₂ (space group Cmce).", "Magnetism: no moments.", "r²SCAN had relaxed the crystal to 35.55 Å³ per atom.", "Band gap (B3LYP): 2.75 eV, direct, at Γ. Spin–orbit coupling, which is left out, may narrow this gap. In our tests on 207 iodides, pooled over methods from PBE and r²SCAN to hybrids and G₀W₀, it took 0.2 eV off the gap in the median, and up to 0.5. On this structure r²SCAN's gap is 1.83 eV, and direct."]}, "run_times": {"this_calculation": ["r²SCAN single point, 3 runs (2 atoms): from 1 s (8×8×8 k-mesh) to 3 s (5×5×5 k-mesh, spin-polarised) on 4 vCPUs, summing to 6 s.", "r²SCAN relaxation, 2 runs (2 atoms, 3 steps): 4 s (8×8×8 k-mesh) and 7 s (5×5×5 k-mesh) on 4 vCPUs.", "B3LYP relaxation (2 atoms, 4×4×4 k-mesh, 3 steps): 14 s on 16 vCPUs (AMD EPYC).", "r²SCAN single point with band energies, 2 runs (2 atoms, 5×5×5 k-mesh): 2 s (bands at 47 k-points) and 2 s (bands at 2 k-points) on 4 vCPUs.", "B3LYP single point (2 atoms, 5×5×5 k-mesh): 4 s on 16 vCPUs (AMD EPYC).", "Together these used 6.2 vCPU-minutes."]}}